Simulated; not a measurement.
{"formula": "SrPdGe3", "space_group": "I4mm", "property": "electron–phonon coupling and superconductivity", "method": {"name": "Harmonic phonons and their coupling to the electrons by linear response in r²SCAN, without spin–orbit coupling, and then the isotropic Eliashberg equations, with an assumed μ* of 0.13, the conventional value (arXiv:cond-mat/9604124), which we take at the phonons' root mean square energy", "program": "dft", "known_error": "In our tests on 39 superconductors it gave 0.3 to 5.5 times the measured transition temperature, and typically 1.3 times, on 20 its λ was typically 1.5 times the value inferred from experiment, and a few metals that hardly superconduct, or don't, got transitions of up to 12 K."}, "notes": ["The mesh of phonons stands for a supercell 13 Å wide. The electrons' smearing of 0.4 eV, with which the phonons were calculated, can hide a weak charge-density wave. For the sums over the Fermi surface, the phonons and their coupling were interpolated onto a much denser mesh.", "Our own script gets the gap at 0 K, which is Δ and not 2Δ, from the isotropic transition by Mitrović's fit, the coherence length from that gap, and the penetration depth from λ and the plasma energy, as means over directions for a crystal without defects."], "structure": {"cell": {"a": 4.484, "c": 10.277}, "sites": [["Sr", "2a", 0, 0, 0], ["Pd", "2a", 0, 0, 0.3561], ["Ge", "2a", 0, 0, 0.6], ["Ge", "4b", 0, 0.5, 0.2451]], "relaxed_in": "r²SCAN", "starting_structure": "a calculated one from the Materials Project"}, "values": {"electron_phonon_coupling_lambda": 0.51, "lambda_by_the_element_that_moves": {"Sr": 0.1, "Pd": 0.1, "Ge": 0.31}, "three_lowest_branches_share_of_lambda_percent": 33, "most_strongly_coupled_share_of_the_zone_that_gives_half_of_lambda_percent": 41, "superconducting_temperature_K": 1.1, "superconducting_temperature_at_other_mu_star_K": {"0.10": 1.8, "0.16": 0.54}, "superconducting_temperature_anisotropic_K": 1.1, "superconducting_temperature_by_mcmillans_formula_K": 1.2, "superconducting_temperature_by_allen_and_dynes_formula_K": 1.2, "superconducting_gap_meV": 0.16, "gap_spread_percent": 33, "london_penetration_depth_nm": 46, "coherence_length_nm": 710, "sommerfeld_coefficient_with_phonon_enhancement_mJ_per_K2_per_mol_of_formula_units": 5.7, "states_of_both_spins_at_fermi_level_per_eV_per_atom": 0.32, "plasma_energy_eV": 5.2, "root_mean_square_fermi_speed_1e6_m_per_s": 0.82, "coupling_weighted_logarithmic_mean_phonon_energy_meV": 13, "coupling_weighted_root_mean_square_phonon_energy_meV": 16, "lambda_times_mean_square_phonon_energy_meV2": 120, "phonon_energy_below_which_half_of_lambda_lies_meV": 13, "highest_phonon_energy_meV": 28}, "measured": ["Measured: superconducting temperature 1.49 K (BaNiSn3 type, heat capacity).", "Measured: superconducting temperature 1.5 K (BaNiSn3 type, polycrystal, resistivity)."], "ground_state": {"method": "r²SCAN", "program": "dft", "energy_above_hull_meV_per_atom": 0, "magnetic_order": "none"}, "notes_on_the_results": {"notes": ["The anisotropic transition temperature is from equations that let the gap vary over the Fermi surface, and follow the density of states away from the Fermi level. At a quarter of that temperature, the middle 90% of the states at the Fermi level have gaps of 0.14 to 0.19 meV, a spread of 33% of their mean.", "With an eighth of the points on the mesh for the Fermi surface, λ comes out 1% higher, and the transition within 0.1 K. The full mesh's density of states is within 3% of the converged one. The phonons' own mesh wasn't refined. At q = (0.5, 0, 0.5) in the reciprocal axes of the cell that is given, where a distortion would double the primitive cell, the phonons are merely interpolated, so an instability there could be missed."]}, "run_times": {"this_property": ["r²SCAN single point, 2 runs (5 atoms): 3 s (75 k-points) and 6 s (864 k-points) on 4 vCPUs (AMD EPYC).", "r²SCAN relaxation (5 atoms, 400 k-points, 2 steps): 5 s on 4 vCPUs (AMD EPYC).", "r²SCAN DFPT electron–phonon coupling with its ground state, Boltzmann resistivity and Eliashberg equations (5 atoms, 432 k-points, 16-point q-mesh, 8,192-point fine k- and q-mesh): 20 min on 60 vCPUs (Intel Xeon).", "Together these used 20 vCPU-hours."]}}